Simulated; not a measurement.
{"formula": "SrZnP14", "space_group": "Pnma", "property": "orbital make-up of the electronic states", "method": {"name": "r²SCAN, with Löwdin's projections of the states", "program": "our DFT code", "known_error": "In our tests on 61 crystals, our DFT code and VASP agreed within 0.05 eV on a centre and 1 point on a share nine times in ten, but another choice of orbitals often changes a share by 10 to 60% of itself, and typically moves a centre by 0.1 eV, or by 0.3 for an early metal's d and 0.7 for a metal's p."}, "notes": ["Our DFT code projects the states on free atoms' orbitals, made orthogonal by Löwdin's method, and our own script averages over energy, so counts and shares are approximate.", "A shell's centre is the mean energy of the middle 80% of its filled states, over all its element's atoms, and its marks are the means around their 10% and 90% points. Its count includes its share of the bonds, so a formally empty shell has one too.", "In our tests against measurement (in arXiv:1505.05245 and arXiv:2007.11150), r²SCAN put the d states of Zn and Cd 1.6 to 3.2 eV too high.", "Energies are from the valence-band top, and states are counted down to −17 eV. A shell may have gaps between its marks, so its centre is a mean and needn't be a level. Weight in a distant band can pull a mark far out, and the centre too.", "The shares of the highest filled and the lowest empty state are means over any states that are degenerate with them. Those within 0.3 eV can differ, since a flatter band nearby can outweigh that state.", "The rest of the states lies in shells that aren't named, such as most elements' outer s, or in no orbital, as between the atoms. Most metals' empty p shells aren't projected on, so their neighbours' counts and shares take in part of that weight.", "The empty d shell of Sr is projected on for the shares, and not for the counts.", "The d shell of Sr is wide enough to take in part of the neighbours' states, so its weight in the filled states can be too high.", "The remaining notes are on the crystal's structure and ground state.", "The gap in r²SCAN is typically 20 to 30% too narrow, by our tests."], "structure": {"cell": {"a": 12.777, "b": 9.857, "c": 10.606}, "sites": [["Sr", "4c", 0.1969, 0.25, 0.0557], ["Zn", "4c", 0.3223, 0.25, 0.4951], ["P", "4c", 0.0602, 0.25, 0.7226], ["P", "4c", 0.1798, 0.25, 0.3478], ["P", "4c", 0.4177, 0.25, 0.8988], ["P", "4c", 0.4712, 0.25, 0.3506], ["P", "8d", 0.0283, 0.0783, 0.851], ["P", "8d", 0.0652, 0.5865, 0.7157], ["P", "8d", 0.0792, 0.0819, 0.4142], ["P", "8d", 0.1415, 0.5563, 0.1266], ["P", "8d", 0.1765, 0.5796, 0.3273]], "relaxed_in": "r²SCAN", "starting_structure": "a guess, made by putting other elements into another crystal's structure, and relaxing or resizing it with learned potentials"}, "values": {"filled_shells": {"Zn 3d": {"electrons_per_atom": 10.0, "centre_eV": -6.78, "lower_mark_eV": -7.1, "upper_mark_eV": -6.3}, "P 3p": {"electrons_per_atom": 3.5, "centre_eV": -3.91, "lower_mark_eV": -9.9, "upper_mark_eV": -1.0}}, "shares_within_0.3_eV_of_the_valence_band_top_percent": {"P 3p": 82, "Sr 4d": 5, "the rest": 13}, "shares_within_0.3_eV_of_the_conduction_band_bottom_percent": {"P 3p": 67, "Sr 4d": 5, "the rest": 28}, "shares_of_the_highest_filled_state_percent": {"P 3p": 81, "Sr 4d": 5, "the rest": 13}, "shares_of_the_lowest_empty_state_percent": {"P 3p": 65, "Sr 4d": 6, "the rest": 29}}, "ground_state": {"method": "r²SCAN", "program": "our DFT code", "energy_above_hull_meV_per_atom": 0, "magnetic_order": "none"}, "run_times": {"this_property": ["Our DFT code, r²SCAN single point with density of states, 2 runs (64 atoms, 3×3×3 k-mesh, 180-point k-mesh for the density of states): 3.3 min each on 16 vCPUs (AMD EPYC).", "Of these, the runs added for the analysis of the shells (methods run: r²SCAN) used 53 vCPU-minutes.", "Of these, the runs added for the analysis of the band edges (methods run: r²SCAN) used 53 vCPU-minutes.", "A calculation may also rest on runs that weren't added for it."]}}